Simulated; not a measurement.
{"subject": "InAlP₂ with Te on 3.12% of the P sites (6.8×10²⁰ cm⁻³)", "series": ["Dopants on 3.12% of the P sites of InAlP₂ (6.8×10²⁰ cm⁻³)", "Te on P in InAlP₂"], "host": {"name": "InAlP₂", "space_group": "P-4m2", "conventional_vectors_ang": {"a": [0.0, -4.016, 0.0], "b": [4.016, 0.0, 0.0], "c": [0.0, 0.0, 5.694]}, "about": "Its lattice was relaxed beforehand in our DFT code, with r²SCAN. It's an ordered model of an alloy whose real crystals are usually disordered.", "conduction_edge_at": "M", "valence_edge_at": "Γ"}, "cell": {"about": "One neutral dopant in a periodic cell with the undoped lattice, so the dopants form an ordered array, all of them substitutional, with no pairs, clusters or compensating defects. It doesn't show whether so much can be dissolved, or how much of it would be active in a real sample. In particular, one neutral dopant can't form a negative DX centre by taking another's electron.", "formula": "In16Al16P31Te", "nearest_dopants_apart_ang": 11.4, "vectors_ang": [[0.0, 0.0, -11.388], [8.033, 8.033, 5.694], [8.033, -8.033, -5.694]]}, "structure": {"method": "r²SCAN in VASP 6.6.1 (our patched build), on a k-mesh of 3×3×3, through Γ, with our own optimiser. PBEsol first relaxed 6 starts with no symmetry in a cell of 64 atoms: the dopant on its site, with its neighbours moved out or in, with a bond broken in either of two ways, and shaken. r²SCAN then relaxed the lowest few there, each with the symmetry that it nearly had, and the best once more with no symmetry and a bond stretched. A form with less symmetry is taken only if it's lower by about 0.03 eV. In r²SCAN, a dopant whose valence differs from the replaced atom's began with a moment, and unless one is given lost it, or was lower without it. A hybrid's own relaxation, which wasn't run, might trap a carrier that this leaves free.", "site": "P site, beside 2 Al and 2 In", "point_group": "mm2", "keeps_the_site's_symmetry": true, "dopant's_move_ang": 0.04, "bonds_ang": ["Al 2.684", "Al 2.684", "In 2.834", "In 2.834"], "the_replaced_atom's_bonds_ang": ["Al 2.389", "Al 2.389", "In 2.538", "In 2.538"], "atoms_near_the_dopant_ang": ["Te 0.000 0.000 0.000", "Al 2.237 0.000 1.483", "Al -2.237 0.000 1.483", "In 0.000 -2.261 -1.709", "In 0.000 2.261 -1.709", "P 2.025 -2.028 2.664", "P -2.025 -2.027 2.664", "P -2.025 2.027 2.664", "P 2.025 2.027 2.664", "P 0.000 4.043 0.060", "P 0.000 -4.043 0.060", "P 4.076 0.000 0.026", "P -4.076 0.000 0.026"]}, "lattice_strain": {"method": "r²SCAN in VASP 6.6.1 (our patched build): the doped cell's stress, less the undoped cell's and corrected for the plane waves' cutoff and the forces left on its atoms, over the host's stiffness. This is the strain that would free the cell, to first order, averaged over the dopant's orientations. It includes the free carriers' own effect. The bands below are at the undoped lattice, and the gap's further change is the undoped host's under this strain, in r²SCAN.", "known_error": "Against measured lattices, for 17 dopants in Si, Ge, diamond, GaAs, GaSb and two oxides, the median error in the strain over the dopants' density was 0.25 Å³, or 9%, with every sign right, which passed our check. In those oxides, Nb's in SrTiO₃ was 1% too large, and Sn's in In₂O₃ 37% too small. It has no layered host. ", "mean_linear_strain_percent": 0.328, "by_axis_percent": {"across c": 0.167, "along c": 0.65}, "linear_strain_over_the_dopants'_density_ang3": 4.83, "gap's_further_change_eV": 0.001}, "bands": {"method": "Each method is a self-consistent run in VASP 6.6.1 (our patched build) on the structure above, with a Gaussian smearing of 0.08 eV and no spin–orbit coupling. Our own script unfolds its orbitals by projecting them on the host's Bloch states. A doped cell's band edge is where most of the weight of the host's edge state has gone, so the dopant's own states may lie in the gap beyond it. Where the dopant splits degenerate states, an edge or valley is the mean of those that fold onto one k-point of the cell. Changes are from the same cell with no dopant, and an edge's own shift is against the mean potential at the cores of the host's atoms beyond the dopant's neighbours. A share on an atom is that of the weight within all the atoms' spheres. Carriers count as free where over half of their orbital (or 35%, if that gives a whole number of them) lies on the host's few states nearest the edge, or nearly all on its nearest dozen, and the edge itself holds some. Two filled orbitals that share one such state evenly count as one. The plane waves reach 330 eV, with the PAW files Al_GW, In_d_GW, P_GW and Te_GW. The undoped host's Fermi surface for that many carriers comes from fine k-meshes of its primitive cell, in the same method, at 0 K, and gives the rigid bands' values. The unfolded band's shift and slope at 4 pairs of k-points then give the values with the dopant, and those with the same carriers in a uniform background in its place. Those points lie away from the array's Bragg planes, on HSE06's surface for the nearest of 0.5, 1, 2 or 3 carriers in the cell. An ordered array also slows an orbital just by mixing in the host's states that it folds nearby, as a random alloy wouldn't. So the slope is divided by that which the same mixture of up to 14 of the nearest would have in the rigid bands. The Fermi level and the edges keep the array's repulsion between those states, except among nearly level ones, whose mean is taken. The optical mass is ne²/ε₀ωp², with ωp unscreened, so a measured plasma edge lies lower by about √ε∞. It has no enhancement by phonons. None of these functionals has the carriers' dynamical screening, which narrows a real doped crystal's gap, and only the hybrid has part of their exchange.", "known_error": "The masses missed our check against measured plasma energies: for 10 pairs of host and dopant, HSE06's median error was 32%, and the meta-GGAs' 19 to 34%. In HSE06, Mo in In₂O₃ got no mass, and counts as a miss. P in Ge was within 1%, Sn in In₂O₃ about 10% too light, C in GaAs 45% too heavy, and Nb in SrTiO₃ 65% too light. Two labs' masses for Al in ZnO themselves differ by a factor of 1.8. The rise of the absorption edge, or of the Fermi level over the valence edge, missed our check: for 10 donors in oxides and GaN, HSE06's was always above the measured one, by a median of 0.24 eV, or 82%, and the meta-GGAs' by 0.23 to 0.29 eV. It had the right order in 39 of the 41 pairs of one lab's samples that differ by over 0.05 eV. The gap's narrowing by carriers missed our check: for Si in β-Ga₂O₃ and Zn in GaAs, HSE06 gave only about 12% of that inferred from measurements, and the meta-GGAs about 5%. In our tests on F in ZnO and Al in Si, a cutoff of 620 eV with finer grids moved the meta-GGAs' change of gap, Fermi level and mass by at most 1%. For Al in 54 atoms of Si, a finer k-mesh moved HSE06's by 3%, 1% and under 1%. The array's shape matters. For 147 dopants in two shapes of cell, scaled to one concentration, r²SCAN's change of gap differed by a median of 0.012 eV (28% of it), and for one in ten by over 0.04 eV, or more than its own size. Between two shapes of cell, for 120 donors and acceptors in r²SCAN, the dopant's effect on the Fermi level differed by a median of 0.006 eV (2% of its depth), and for one in ten by over 0.04 eV (9%). Its effect on the mass differed by under 4% of the mass for nine in ten. ", "HSE06, a screened hybrid": {"k_mesh": "2×2×2, shifted off Γ", "spin": "It was run without spin.", "outcome": "Each dopant gives 1 free electron to the host's conduction band, or 6.8×10²⁰ cm⁻³.", "undoped_gap_eV": 2.267, "gap_change_eV": -0.06, "conduction_edge": {"shift_eV": -0.098, "weight_kept_percent": 93, "on_the_dopant_percent": 1.7, "split_between": [{"shift_eV": -0.228, "weight_percent": 44}, {"shift_eV": 0.017, "weight_percent": 50}]}, "valence_edge": {"shift_eV": -0.038, "weight_kept_percent": 99, "on_the_dopant_percent": 3.2}, "next_valleys": [{"band": "conduction", "at": "0.21 of the way from Γ to Z", "from_the_edge_when_undoped_eV": 0.135, "change_eV": 0.032}, {"band": "conduction", "at": "R", "from_the_edge_when_undoped_eV": 0.323, "change_eV": 0.054}], "free_electrons": {"with_the_dopant": {"fermi_level_above_the_conduction_edge_eV": 0.305, "fermi_level_above_the_valence_edge_eV": 2.512, "optical_mass_in_electron_masses": 0.409, "unscreened_plasma_energy_eV": 1.52}, "undoped_in_a_uniform_background": {"gap_change_eV": -0.042, "fermi_level_above_the_conduction_edge_eV": 0.309, "optical_mass_in_electron_masses": 0.412, "unscreened_plasma_energy_eV": 1.51}, "undoped_with_rigid_bands": {"fermi_level_above_the_conduction_edge_eV": 0.297, "optical_mass_in_electron_masses": 0.426, "optical_mass_by_axis": {"across c": 0.48, "along c": 0.348}, "unscreened_plasma_energy_eV": 1.48, "states_at_the_fermi_level_per_eV_cm3": 4.6e+21}}, "band_at_the_fermi_surface": {"slope_over_the_undoped_band's": 1.04, "at_each_pair_of_k_points": [1.05, 1.04, 1.12, 0.97], "with_only_the_seven_nearest_put_down_to_the_array": 1.04, "with_the_array's_own_slowing": 0.96, "weight_kept_percent": 89, "on_the_dopant_percent": 2.3, "mostly_in_its_shell": "s", "on_the_replaced_atom_when_undoped_percent": 1.2}}, "r²SCAN, a meta-GGA": {"k_mesh": "5×5×5, through Γ", "spin": "It was run without spin.", "outcome": "Each dopant gives 1 free electron to the host's conduction band, or 6.8×10²⁰ cm⁻³.", "undoped_gap_eV": 1.919, "gap_change_eV": -0.029, "conduction_edge": {"shift_eV": -0.067, "weight_kept_percent": 94, "on_the_dopant_percent": 1.6, "split_between": [{"shift_eV": -0.172, "weight_percent": 44}, {"shift_eV": 0.026, "weight_percent": 50}]}, "valence_edge": {"shift_eV": -0.039, "weight_kept_percent": 99, "on_the_dopant_percent": 3.1}, "next_valleys": [{"band": "conduction", "at": "0.21 of the way from Γ to Z", "from_the_edge_when_undoped_eV": 0.133, "change_eV": 0.021}, {"band": "conduction", "at": "R", "from_the_edge_when_undoped_eV": 0.264, "change_eV": 0.027}], "free_electrons": {"with_the_dopant": {"fermi_level_above_the_conduction_edge_eV": 0.266, "fermi_level_above_the_valence_edge_eV": 2.156, "optical_mass_in_electron_masses": 0.426, "unscreened_plasma_energy_eV": 1.48}, "undoped_in_a_uniform_background": {"gap_change_eV": -0.01, "fermi_level_above_the_conduction_edge_eV": 0.267, "optical_mass_in_electron_masses": 0.423, "unscreened_plasma_energy_eV": 1.49}, "undoped_with_rigid_bands": {"fermi_level_above_the_conduction_edge_eV": 0.264, "optical_mass_in_electron_masses": 0.425, "optical_mass_by_axis": {"across c": 0.497, "along c": 0.33}, "unscreened_plasma_energy_eV": 1.49, "states_at_the_fermi_level_per_eV_cm3": 4.8e+21}, "rigid_bands'_change_with_spin_orbit_coupling": {"fermi_level's_depth_eV": 0.024, "optical_mass_percent": 1}}, "band_at_the_fermi_surface": {"slope_over_the_undoped_band's": 1.0, "at_each_pair_of_k_points": [1.03, 1.02, 1.08, 0.89], "with_only_the_seven_nearest_put_down_to_the_array": 1.0, "with_the_array's_own_slowing": 0.95, "weight_kept_percent": 91, "on_the_dopant_percent": 2.2, "mostly_in_its_shell": "s", "on_the_replaced_atom_when_undoped_percent": 1.2}}, "TASK, a meta-GGA made for band gaps": {"k_mesh": "5×5×5, through Γ", "spin": "It was run without spin.", "outcome": "Each dopant gives 1 free electron to the host's conduction band, or 6.8×10²⁰ cm⁻³.", "undoped_gap_eV": 2.309, "gap_change_eV": -0.031, "conduction_edge": {"shift_eV": -0.071, "weight_kept_percent": 99, "on_the_dopant_percent": 2.1}, "valence_edge": {"shift_eV": -0.04, "weight_kept_percent": 99, "on_the_dopant_percent": 3.0}, "next_valleys": [{"band": "conduction", "at": "0.21 of the way from Γ to Z", "from_the_edge_when_undoped_eV": 0.373, "change_eV": 0.002}, {"band": "conduction", "at": "R", "from_the_edge_when_undoped_eV": 0.367, "change_eV": 0.017}], "free_electrons": {"with_the_dopant": {"fermi_level_above_the_conduction_edge_eV": 0.406, "fermi_level_above_the_valence_edge_eV": 2.685, "optical_mass_in_electron_masses": 0.449, "unscreened_plasma_energy_eV": 1.45}, "undoped_in_a_uniform_background": {"gap_change_eV": -0.02, "fermi_level_above_the_conduction_edge_eV": 0.422, "optical_mass_in_electron_masses": 0.472, "unscreened_plasma_energy_eV": 1.41}, "undoped_with_rigid_bands": {"fermi_level_above_the_conduction_edge_eV": 0.423, "optical_mass_in_electron_masses": 0.469, "optical_mass_by_axis": {"across c": 0.539, "along c": 0.372}, "unscreened_plasma_energy_eV": 1.41, "states_at_the_fermi_level_per_eV_cm3": 4.7e+21}}, "band_at_the_fermi_surface": {"slope_over_the_undoped_band's": 1.04, "at_each_pair_of_k_points": [1.05, 1.04, 0.98, 1.1], "with_only_the_seven_nearest_put_down_to_the_array": 1.04, "with_the_array's_own_slowing": 1.03, "weight_kept_percent": 94, "on_the_dopant_percent": 2.3, "mostly_in_its_shell": "p", "on_the_replaced_atom_when_undoped_percent": 1.3}, "notes": ["This method puts another state lowest at the conduction edge's k-point than the others do, so its edge and its change of gap are that state's."]}, "LAK, a meta-GGA made for gaps and bonding": {"k_mesh": "5×5×5, through Γ", "spin": "It was run without spin.", "outcome": "Each dopant gives 1 free electron to the host's conduction band, or 6.8×10²⁰ cm⁻³.", "undoped_gap_eV": 2.322, "gap_change_eV": -0.029, "conduction_edge": {"shift_eV": -0.066, "weight_kept_percent": 94, "on_the_dopant_percent": 1.9, "split_between": [{"shift_eV": -0.169, "weight_percent": 44}, {"shift_eV": 0.025, "weight_percent": 50}]}, "valence_edge": {"shift_eV": -0.037, "weight_kept_percent": 99, "on_the_dopant_percent": 3.1}, "next_valleys": [{"band": "conduction", "at": "0.21 of the way from Γ to Z", "from_the_edge_when_undoped_eV": 0.137, "change_eV": 0.017}, {"band": "conduction", "at": "R", "from_the_edge_when_undoped_eV": 0.323, "change_eV": 0.019}], "free_electrons": {"with_the_dopant": {"fermi_level_above_the_conduction_edge_eV": 0.248, "fermi_level_above_the_valence_edge_eV": 2.541, "optical_mass_in_electron_masses": 0.458, "unscreened_plasma_energy_eV": 1.43}, "undoped_in_a_uniform_background": {"gap_change_eV": 0.001, "fermi_level_above_the_conduction_edge_eV": 0.247, "optical_mass_in_electron_masses": 0.459, "unscreened_plasma_energy_eV": 1.43}, "undoped_with_rigid_bands": {"fermi_level_above_the_conduction_edge_eV": 0.248, "optical_mass_in_electron_masses": 0.458, "optical_mass_by_axis": {"across c": 0.532, "along c": 0.358}, "unscreened_plasma_energy_eV": 1.43, "states_at_the_fermi_level_per_eV_cm3": 5.2e+21}}, "band_at_the_fermi_surface": {"slope_over_the_undoped_band's": 1.0, "at_each_pair_of_k_points": [1.04, 1.02, 1.1, 0.88], "with_only_the_seven_nearest_put_down_to_the_array": 1.0, "with_the_array's_own_slowing": 0.94, "weight_kept_percent": 91, "on_the_dopant_percent": 2.4, "mostly_in_its_shell": "s", "on_the_replaced_atom_when_undoped_percent": 1.2}}, "agreement": "The methods agree on the number of free carriers. At the undoped lattice the gap narrows in HSE06, r²SCAN, TASK and LAK. Against the rigid bands', the optical mass changes by no more than 8% in HSE06, r²SCAN, TASK and LAK."}, "run_times": ["PBEsol relaxation of a doped cell in VASP, 6 runs (64 atoms): 221 to 439 s each on 8 vCPUs (AMD EPYC, Intel Xeon).", "r²SCAN relaxation of a doped cell in VASP, 2 runs (64 atoms): 857 to 1,737 s each on 32 vCPUs (AMD EPYC).", "r²SCAN bands of the doped cell in VASP (64 atoms): 1,604 s on 32 vCPUs (Intel Xeon).", "r²SCAN stress of the doped cell in VASP (64 atoms): 2,567 s on 32 vCPUs (AMD EPYC).", "r²SCAN stress of the undoped cell in VASP (64 atoms): 1,398 s on 32 vCPUs (AMD EPYC).", "r²SCAN bands of the undoped cell in VASP (64 atoms): 928 s on 32 vCPUs (Intel Xeon).", "r²SCAN bands of the undoped cell with carriers in a uniform background in VASP (64 atoms): 968 s on 32 vCPUs (Intel Xeon).", "TASK bands of the doped cell in VASP (64 atoms): 1,940 s on 32 vCPUs (AMD EPYC).", "TASK bands of the undoped cell in VASP (64 atoms): 1,094 s on 32 vCPUs (Intel Xeon).", "TASK bands of the undoped cell with carriers in a uniform background in VASP (64 atoms): 1,120 s on 32 vCPUs (AMD EPYC).", "LAK bands of the doped cell in VASP (64 atoms): 1,554 s on 32 vCPUs (AMD EPYC).", "LAK bands of the undoped cell in VASP (64 atoms): 1,363 s on 32 vCPUs (AMD EPYC).", "LAK bands of the undoped cell with carriers in a uniform background in VASP (64 atoms): 1,337 s on 32 vCPUs (AMD EPYC).", "HSE06 bands of the doped cell in VASP (64 atoms): 6,873 s on 32 vCPUs (AMD EPYC).", "HSE06 bands of the undoped cell in VASP (64 atoms): 7,616 s on 32 vCPUs (Intel Xeon).", "HSE06 bands of the undoped cell with carriers in a uniform background in VASP (64 atoms): 6,485 s on 32 vCPUs (AMD EPYC)."]}